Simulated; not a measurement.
{"formula": "Pt4B3", "space_group": "C2/c", "property": "surface energy and work function", "of": {"face": "(1 0 0)", "terminations": ["Pt, with B at 0.21 Å beneath it as cut", "B, with Pt at 0.57 Å beneath it as cut"]}, "method": {"name": "r²SCAN on a slab", "program": "dft", "known_error": "In our r²SCAN tests, work functions were 0.2 eV too low on average and up to 0.7 (37 faces of 16 crystals), and five elements' mean surface energies within 21% of measurement; compounds' are untested."}, "notes": ["The surface stress is rough: in our test on one face of a metal, it went from 0.8 to 1.9 N/m with the mesh and the thickness.", "The cut breaks 16.4 Pt–B (2.10 to 2.16 Å) and 16.4 Pt–Pt (2.95 to 3.02 Å) bonds per nm², for the two new faces together.", "The slab's two sides differ, so its energy and stress are their means, and any pair of numbers is in the order of the terminations.", "The slab is bare and stoichiometric. A learned potential (PET-OMat) chose its cut and starting positions, from which r²SCAN relaxed it, with its middle held. A reconstruction may have been missed, and no other thickness was tried.", "The values leave out spin–orbit coupling."], "caution": "Some of these results are doubtful; see the notes after them.", "values": {"mean_surface_energy_J_per_m2": 1.18, "work_function_eV": [5.36, 5.35], "mean_tensile_surface_stress_averaged_over_directions_N_per_m": 5.0, "outer_atoms_move_out_from_slab_middle_A": [{"Pt": -0.18}, {"B": {"least": -1.17, "greatest": -0.78}}]}, "structure": {"cell": {"a": 9.61, "b": 5.443, "c": 6.741, "beta": 90.7}, "sites": [["Pt", "8f", 0.0223, 0.2488, 0.0342], ["Pt", "8f", 0.221, 0.3937, 0.711], ["B", "4e", 0, 0.5571, 0.25], ["B", "8f", 0.1622, 0.048, 0.5517]], "relaxed_in": "r²SCAN", "starting_structure": "a calculated one from the Open Quantum Materials Database", "slab": {"atoms": 42, "thickness_A": 14.4, "surface_cell": {"a": 5.44, "b": 6.74, "gamma": 90.0}}}, "ground_state": {"method": "r²SCAN", "program": "dft", "energy_above_hull_meV_per_atom": 63, "magnetic_order": "none"}, "notes_on_the_results": {"notes": ["Relaxing forms new B–B bonds of 1.86 Å.", "It moves Pt atoms by up to 2.4 Å, so the values are of a face that has rearranged, and may no longer end as it was cut."]}, "run_times": {"this_property": ["The learned potential PET-OMat, first guess at the structure, which DFT may not use (14 atoms): 12 s on 4 vCPUs (AMD EPYC).", "The learned potential PET-OMat, screening and relaxations of candidate slabs, 4 runs (at most 112 atoms): from 61 s (1 face) to 11 min (12 faces) on 16 vCPUs, summing to 16 min.", "r²SCAN relaxation in a fixed cell (42 atoms, 42 k-points, cell with vacuum, 8 steps): 8 s on one H100 GPU.", "r²SCAN relaxation in a fixed cell, 4 runs (cell with vacuum): from 56 s (56 atoms, 28 k-points, 7 steps) to 1.8 min (42 atoms, 42 k-points, 7 steps) on 16 vCPUs, summing to 5.5 min.", "r²SCAN single point, 8 runs: from 26 s (14 atoms, 10×10×10 k-mesh) to 2.5 min (42 atoms, 90 k-points, cell with vacuum) on 16 vCPUs, summing to 11 min.", "r²SCAN single point (14 atoms, 1,260 k-points): 4.4 min on 4 vCPUs (Intel Xeon Platinum 8124M).", "Together these used 9.0 vCPU-hours and 8 s of an H100.", "These runs were for 5 cuts of its faces together."]}}